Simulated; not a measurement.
{"formula": "AuIn5Se8", "space_group": "P-42m", "property": "lattice thermal conductivity", "of": {"temperature_K": 300}, "method": {"name": "harmonic phonons by finite displacements in r²SCAN+rVV10", "program": "Our DFT code for the forces and phonopy 4.13 for the interpolation, with our own scripts for the force constants and sums", "known_error": "In our tests of r²SCAN, 11 of 136 crystals with a measured structure had an imaginary mode, and in 7 crystals whose lowest mode was at 20i to 73i cm⁻¹, VASP's lay within 9 cm⁻¹ of it."}, "notes": ["The values leave out spin–orbit coupling."], "caution": "Some of these results are doubtful; see the notes after them.", "structure": {"cell": {"a": 5.794, "c": 11.662}, "sites": [["Au", "1a", 0, 0, 0], ["In", "1b", 0.5, 0.5, 0.5], ["In", "4m", 0, 0.5, 0.2433], ["Se", "4n", 0.2245, 0.2245, 0.3875], ["Se", "4n", 0.2757, 0.2757, 0.8876]], "relaxed_in": "r²SCAN+rVV10", "starting_structure": "a calculated one, made by putting other elements into a structure from the Materials Project or the Crystallography Open Database and relaxing it with the learned potential PET-OMat"}, "values": {"conductivity_W_per_m_K": null}, "ground_state": {"method": "r²SCAN+rVV10", "program": "our DFT code", "energy_above_hull_meV_per_atom": 26, "magnetic_order": "none"}, "notes_on_the_results": {"notes": ["No conductivity was calculated, since the Boltzmann equation needs every phonon to be real.", "There are imaginary modes at 6 of the 6 wavevectors that were calculated. The lowest calculated mode is 25i cm⁻¹ at X. It has 90% of its kinetic energy on Au, and moves the atoms mostly along c. Au moves furthest. So the crystal would distort at 0 K, unless zero-point motion prevents it. Heat can make such a structure stable, which harmonic phonons can't show.", "The remaining notes are on the crystal's structure and ground state.", "In r²SCAN+rVV10, a gap as narrow as this crystal's is often half the real one, or less."]}, "run_times": {"this_property": ["Our DFT code, r²SCAN+rVV10 single point (14 atoms, 128 k-points): 44 s on 4 vCPUs (AMD EPYC).", "Our DFT code, r²SCAN+rVV10 single point, 57 runs: from 21 s (14 atoms, 128 k-points) to 72 s (28 atoms, 64 k-points) on 16 vCPUs (AMD EPYC), summing to 45 min.", "Our DFT code, r²SCAN DFPT permittivity and Born charges with their ground state (14 atoms, 100 k-points, further k-points of its own for the field's response): 87 s on 16 vCPUs (AMD EPYC).", "phonopy, phonon spectrum and thermal properties from given force constants (14 atoms): 2 s on 4 vCPUs (AMD EPYC).", "phonopy, phonon density of states from given force constants (14 atoms): 2 s on 4 vCPUs (AMD EPYC).", "Together these used 13 vCPU-hours."]}}